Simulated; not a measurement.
{"formula": "La6TiGe2S14", "space_group": "P3", "property": "band gap and magnetic moments under pressure", "method": {"name": "r²SCAN, from cells of slightly less and more volume with the shape and atoms relaxed, at 0 K", "program": "dft", "known_error": "In our tests of r²SCAN on nine mostly stiff crystals without moments, the gap's dE/d ln V was on average 1.0 eV from the measured one and its dE/dP 7 meV per GPa, though a soft crystal's error per GPa can be many times that, and those tests say nothing of a magnet's slopes."}, "notes": ["The remaining notes are on the crystal's structure and ground state.", "r²SCAN can choose the wrong magnetic order, or give one to a crystal that really has none."], "caution": "Some of these results are doubtful; see the notes after them.", "values": {"gap_slope_with_pressure_meV_per_GPa": -8.0, "gap_slope_with_log_volume_eV": 0.51, "least_direct_gap_slope_with_log_volume_eV": 0.49, "log_moment_slope_with_log_volume": 0.07, "hydrostatic_bulk_modulus_GPa": 63.6}, "structure": {"cell": {"a": 10.375, "c": 5.858}, "sites": [["La", "3d", 0.1257, 0.3569, 0], ["La", "3d", 0.3558, 0.2299, 0.5042], ["Ti", "1a", 0, 0, 0.2345], ["Ge", "1b", "1/3", "2/3", 0.5814], ["Ge", "1c", "2/3", "1/3", 0.0895], ["S", "1b", "1/3", "2/3", 0.2095], ["S", "1c", "2/3", "1/3", 0.7173], ["S", "3d", 0.0865, 0.2417, 0.4707], ["S", "3d", 0.1083, 0.5877, 0.7297], ["S", "3d", 0.2417, 0.158, 0.001], ["S", "3d", 0.522, 0.1081, 0.2365]], "relaxed_in": "r²SCAN", "starting_structure": "a guess, made by putting other elements into another crystal's structure, and relaxing or resizing it with learned potentials"}, "ground_state": {"method": "r²SCAN", "program": "dft", "energy_above_hull_meV_per_atom": 0, "band_gap_eV": 0.77, "magnetic_order": "antiferromagnetic"}, "notes_on_the_results": {"notes": ["With 2% less and more volume (steps of 0.02 in ln V), and the shape and atoms relaxed, in the same magnetic order, the pressure changes by +1.33 and −1.22 GPa, which is a bulk modulus of 63.6 GPa. Each 1% of volume changes a by 0.32% and c by 0.36%.", "The r²SCAN gap changes by −11 meV when squeezed and by +9 meV when stretched, so dE/d ln V is 0.51 eV and dE/dP is −8.0 meV per GPa.", "The least direct gap changes by −10 meV when squeezed and by +9 meV when stretched, so its dE/d ln V is 0.49 eV and its dE/dP is −7.7 meV per GPa.", "The integral of the spin density's size, which is 0.09 μB per atom, changes by −0.15% when squeezed and by +0.15% when stretched, so d ln m/d ln V is 0.07.", "A slope of under 1 eV in the volume is within the method's error, so even its sign is unsure.", "The remaining notes are on the crystal's structure and ground state.", "Without a U, the gap in r²SCAN of a compound with moments on an open d shell can be several times too narrow."]}, "run_times": {"this_property": ["r²SCAN relaxation in a fixed cell, 7 runs (46 atoms, 4×4×4 k-mesh, spin-polarised): from 1.9 min (3 steps) to 4.2 min (5 steps) on 16 vCPUs (AMD EPYC), summing to 18 min.", "r²SCAN single point with band energies, 3 runs (46 atoms, 4×4×4 k-mesh, spin-polarised): from 1.7 min to 1.9 min (both of those: bands at 17 k-points) on 16 vCPUs (AMD EPYC), summing to 5.5 min.", "Together these used 6.3 vCPU-hours."]}}